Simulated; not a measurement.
{"formula": "Y6CTe3S2", "space_group": "C2/m", "property": "relaxed structure and formation energy", "method": {"name": "r²SCAN", "program": "dft", "known_error": "On compounds other than oxides and halides in our tests, it missed measured formation enthalpies by 0.06 eV per atom and volumes by 1.6% on average. Its competing phases and elements may have used any of our builds. Put on one zero, their energies agreed within 0.13 meV per atom in nine of ten, but about one magnetic run in fifty ended in another state."}, "notes": ["A learned potential took the relaxation's first steps, and DFT finished it. No distortion of lower symmetry was looked for, except any that an order of spins or orbitals brings, so the crystal may be unstable against one.", "The values with spin–orbit coupling rest on a further run, with no atom moved. All the others leave it out.", "The hull is built from a list of measured and predicted phases of these elements, in the same method. Most of those were relaxed by a learned potential and then loosely by DFT, which in a few left the potential's cell as it was.", "In our tests the cohesive energies of 22 transition metals missed by 0.4 eV per atom on average, and a compound carries its elements' errors in proportion.", "The states at the Fermi level are averaged over about 0.1 eV.", "A label such as Y1 counts that element's sites, in the structure's order.", "The formation energy is relative to hcp Y (ferromagnetic in r²SCAN, unlike the real metal; the moments lower that metal by about 40 meV per Y atom), graphite, trigonal Te and orthorhombic S₈.", "Our list of phases has no other structure of this formula, so none was compared."], "values": {"formation_energy_eV_per_atom": -1.676, "energy_above_hull_meV_per_atom": 16, "cohesive_energy_eV_per_atom": 5.43, "band_gap_eV": 0.0, "states_at_fermi_level_per_eV_per_atom": 0.4, "unenhanced_sommerfeld_coefficient_mJ_per_K2_per_mol_of_atoms": 0.94, "density_g_per_cm3": 5.67, "volume_Å3_per_atom": 24.23, "magnetic_order": "none", "formation_energy_with_spin_orbit_eV_per_atom": -1.672, "band_gap_with_spin_orbit_eV": 0.0, "states_at_fermi_level_with_spin_orbit_per_eV_per_atom": 0.4, "dimensions_of_bonding": 3, "is_polar": false, "nearest_neighbours_Å": {"Y–C": 2.54, "Y–S": 2.78, "Y–Te": 3.07}, "neighbours": {"Y1": "1 C at 2.55 Å, 2 S at 2.79 Å, 3 Te (2 at 3.09 and 1 at 3.25 Å) and 4 Y (2 at 3.50 and 2 at 3.69 Å) [YCS₂Te₃ octahedron, angles 80 to 97°]", "Y2": "1 C at 2.54 Å, 2 S at 2.78 and 2.79 Å, 3 Te (2 at 3.07 and 1 at 3.21 Å) and 4 Y at 3.47 to 3.70 Å [YCS₂Te₃ octahedron, angles 78 to 98°]", "C": "6 Y (4 at 2.54 and 2 at 2.55 Å)", "Te1": "6 Y (4 at 3.07 and 2 at 3.25 Å)", "Te2": "6 Y (2 at 3.07, 2 at 3.09 and 2 at 3.21 Å)", "S": "6 Y (2 at 2.78 and 4 at 2.79 Å)"}, "lowest_mixture_of_other_formulas": [{"formula": "YTe", "space_group": "P6_3/mmc", "share_of_atoms": 0.5, "formation_energy_eV_per_atom": -1.555, "structure_is_by_analogy": true}, {"formula": "Y3CS2", "space_group": "C2/m", "share_of_atoms": 0.5, "formation_energy_eV_per_atom": -1.829, "structure_is_by_analogy": true}], "energy_above_that_mixture_meV_per_atom": 16}, "structure": {"cell": {"a": 6.96, "b": 12.046, "c": 7.311, "beta": 108.45}, "sites": [["Y", "4i", 0.2382, 0, 0.7974], ["Y", "8j", 0.2191, 0.1535, 0.1973], ["C", "2a", 0, 0, 0], ["Te", "2d", 0, 0.5, 0.5], ["Te", "4h", 0, 0.1734, 0.5], ["S", "4g", 0, 0.3344, 0]], "relaxed_in": "r²SCAN", "before_relaxation": {"source": "a calculated one from the Alexandria database", "space_group": "C2/m", "cell": {"a": 6.963, "b": 12.045, "c": 7.342, "beta": 108.33}, "sites": [["Y", "4i", 0.2383, 0, 0.7973], ["Y", "8j", 0.2189, 0.1533, 0.197], ["C", "2a", 0, 0, 0], ["Te", "2d", 0, 0.5, 0.5], ["Te", "4h", 0, 0.1739, 0.5], ["S", "4g", 0, 0.3344, 0]]}}, "notes_on_the_results": {"notes": ["Through its 1 C, 3 Te and 2 S, each Y shares edges with 12 Y, and corners with 6 Y (Y–C/S/Te–Y 171 to 180°).", "The YTe in the mixture lies 36 meV per atom below a measured form, which is in space group Fm-3m (COD 9008769).", "No lower state came from starting with parallel spins."]}, "run_times": {"relaxation_and_ground_state": ["The learned potential PET-MAD, first guess at the structure, which DFT may not use (12 atoms): 10 s on 4 vCPUs (Intel Xeon).", "r²SCAN single point, 2 runs (12 atoms): 14 s (5×5×5 k-mesh, light settings) and 23 s (32 k-points, spin-polarised) on 4 vCPUs (AMD EPYC).", "r²SCAN single point, 3 runs (12 atoms): from 9 s to 14 s (both of those: 5×5×5 k-mesh, spin-polarised, light settings) on 16 vCPUs (AMD EPYC), summing to 34 s.", "r²SCAN relaxation (12 atoms, 135 k-points, 6 steps): 20 s on 16 vCPUs (AMD EPYC).", "r²SCAN single point with band energies (12 atoms, 180 k-points, bands at 227 k-points): 18 s on 16 vCPUs (AMD EPYC).", "r²SCAN single point with density of states (12 atoms, 84 k-points, 672-point k-mesh for the density of states): 16 s on 16 vCPUs (AMD EPYC).", "r²SCAN+SOC single point with density of states (12 atoms, 84 k-points, 672-point k-mesh for the density of states): 60 s on 16 vCPUs (AMD EPYC).", "Together these used 43 vCPU-minutes."]}}